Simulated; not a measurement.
{"formula": "RbCaInCl4", "space_group": "I4mm", "property": "orbital make-up of the electronic states", "method": {"name": "r²SCAN+rVV10, with Löwdin's projections of the states", "program": "our DFT code", "known_error": "In our tests on 61 crystals, our DFT code and VASP agreed within 0.05 eV on a centre and 1 point on a share nine times in ten, but another choice of orbitals often changes a share by 10 to 60% of itself, and typically moves a centre by 0.1 eV, or by 0.3 for an early metal's d and 0.7 for a metal's p."}, "notes": ["Our DFT code projects the states on free atoms' orbitals, made orthogonal by Löwdin's method, and our own script averages over energy, so counts and shares are approximate.", "A shell's centre is the mean energy of the middle 80% of its filled states, over all its element's atoms, and its marks are the means around their 10% and 90% points. Its count includes its share of the bonds, so a formally empty shell has one too.", "Energies are from the valence-band top, and states are counted down to −17 eV. A shell may have gaps between its marks, so its centre is a mean and needn't be a level. Weight in a distant band can pull a mark far out, and the centre too.", "The shares of the highest filled and the lowest empty state are means over any states that are degenerate with them. Those within 0.3 eV can differ, since a flatter band nearby can outweigh that state.", "The rest of the states lies in shells that aren't named, such as most elements' outer s, or in no orbital, as between the atoms. Most metals' empty p shells aren't projected on, so their neighbours' counts and shares take in part of that weight.", "The empty d shell of Ca is projected on for the shares, and not for the counts.", "The d shell of Ca is wide enough to take in part of the neighbours' states, so its weight in the filled states can be too high.", "These states are calculated without spin–orbit coupling, which would split In 5p and Rb 4p.", "The remaining notes are on the crystal's structure and ground state.", "The gap of a halide in r²SCAN+rVV10 is typically 25 to 35% too narrow, by our tests."], "structure": {"cell": {"a": 5.272, "c": 16.075}, "sites": [["Rb", "2a", 0, 0, 0], ["Ca", "2a", 0, 0, 0.3604], ["In", "2a", 0, 0, 0.71], ["Cl", "2a", 0, 0, 0.1946], ["Cl", "2a", 0, 0, 0.535], ["Cl", "4b", 0, 0.5, 0.3687]], "relaxed_in": "r²SCAN+rVV10", "starting_structure": "a calculated one from the Alexandria database"}, "values": {"filled_shells": {"Rb 4p": {"electrons_per_atom": 6.0, "centre_eV": -9.3, "lower_mark_eV": -9.3, "upper_mark_eV": -9.2}, "In 5s": {"electrons_per_atom": 1.9, "centre_eV": -1.76, "lower_mark_eV": -3.5, "upper_mark_eV": -0.1}, "In 5p": {"electrons_per_atom": 0.7, "centre_eV": null, "lower_mark_eV": null, "upper_mark_eV": -1.0}, "Cl 3p": {"electrons_per_atom": 5.7, "centre_eV": -1.82, "lower_mark_eV": -3.0, "upper_mark_eV": -1.0}}, "shares_within_0.3_eV_of_the_valence_band_top_percent": {"Cl 3p": 48, "In 5s": 47, "In 5p": 3, "Ca 3d": 1, "the rest": 1}, "shares_within_0.3_eV_of_the_conduction_band_bottom_percent": {"In 5p": 85, "Cl 3p": 6, "Ca 3d": 1, "the rest": 8}, "shares_of_the_highest_filled_state_percent": {"Cl 3p": 49, "In 5s": 47, "In 5p": 2, "Ca 3d": 1, "the rest": 1}, "shares_of_the_lowest_empty_state_percent": {"In 5p": 85, "Cl 3p": 6, "Ca 3d": 1, "the rest": 9}}, "ground_state": {"method": "r²SCAN+rVV10", "program": "our DFT code", "energy_above_hull_meV_per_atom": 71, "magnetic_order": "none"}, "notes_on_the_results": {"notes": ["Part of In 5p lies far down, among the s bands, which pull its lower mark down to −13.9 eV, and can pull its centre too, which comes out at −3.64 eV, so neither is given as a value.", "The highest energy at which Rb 4p holds most of the states is −9.20 eV, and the next band begins 5.55 eV above that."]}, "run_times": {"this_property": ["Our DFT code, r²SCAN+rVV10 single point with density of states, 2 runs (7 atoms, 5×5×5 k-mesh, 11×11×11 k-mesh for the density of states): 10 to 31 s each on 16 vCPUs.", "Of these, the runs added for the analysis of the shells (methods run: r²SCAN+rVV10) used 2.7 vCPU-minutes.", "Of these, the runs added for the analysis of the band edges (methods run: r²SCAN+rVV10) used 8.3 vCPU-minutes.", "A calculation may also rest on runs that weren't added for it."]}}